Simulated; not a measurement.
{"material": "amorphous Si₅₈Al₃₃Sr₉ oxynitride with 50% N", "nominal_atomic_percent": {"Al": 13.77, "N": 29.13, "O": 29.13, "Si": 24.21, "Sr": 3.76}, "how_its_cells_were_made": "The learned potential PET-MAD-S 1.6 cooled 6 melts of about 102 atoms (starting temperature 3600 to 4400 K) at 80 to 97 K/ps, with its pressure corrected to DFT's, to 45% of their starting temperature, and then to 300 K in a few ps. VASP, in r²SCAN+rVV10 without spin, then relaxed each glass's atoms and volume at 0 K. Springs kept the hot anions from pairing. So fast a quench leaves more disorder than a real glass has, and the composition may really crystallise or unmix.", "cell": "Number 5 of 6. One cell's values scatter about the glass's.", "atoms_in_the_cell": {"Al": 14, "N": 30, "O": 30, "Si": 25, "Sr": 4}, "structure": {"method": "A learned potential's quench, last relaxed in r²SCAN+rVV10 by our DFT code.", "cubic_cell_side_angstrom": 10.767, "positions_angstrom": {"Al": [[2.49, 6.34, 9.19], [6.42, 10.6, 7.45], [2.28, 7.59, 6.61], [4.91, 4.54, 9.49], [0.93, 0.92, 8.65], [9.49, 2.2, 0.38], [7.85, 8.06, 2.49], [3.36, 1.37, 10.56], [10.08, 1.68, 3.89], [6.41, 1.97, 10.1], [3.75, 10.61, 7.65], [3.91, 4.43, 1.98], [7.68, 9.2, 10.43], [8.41, 8.76, 7.47]], "N": [[2.07, 4.24, 2.03], [7.88, 3.09, 10.57], [9.99, 1.09, 9.79], [9.07, 4.12, 7.85], [4.72, 5.1, 0.45], [8.46, 6.96, 7.82], [3.96, 7.32, 9.69], [3.49, 6.31, 6.16], [3.62, 8.97, 6.17], [6.6, 5.1, 8.91], [7.04, 1.31, 8.47], [10.39, 6.07, 5.97], [2.16, 10.66, 4.06], [7.88, 9.76, 3.21], [7.49, 9.75, 6.18], [5.06, 3.82, 6.52], [5.7, 7.42, 7.47], [9.34, 1.27, 2.18], [1.49, 7.38, 8.16], [10.6, 6.17, 1.46], [9.56, 3.0, 5.06], [1.12, 8.56, 5.36], [7.19, 6.47, 2.65], [3.23, 4.76, 8.42], [4.97, 0.97, 6.83], [2.1, 1.19, 1.32], [0.02, 3.35, 0.98], [10.23, 8.89, 7.07], [8.24, 9.86, 8.86], [5.09, 1.29, 0.37]], "O": [[7.22, 2.79, 6.35], [2.96, 3.04, 10.39], [10.35, 7.81, 9.92], [6.47, 4.5, 4.17], [5.08, 9.71, 8.48], [0.8, 9.9, 9.19], [8.67, 8.11, 0.86], [7.36, 5.45, 6.3], [4.83, 7.97, 1.5], [6.45, 8.07, 10.03], [9.35, 1.33, 7.26], [2.52, 9.45, 1.6], [9.95, 10.68, 4.93], [4.5, 2.87, 2.62], [2.46, 3.8, 5.89], [1.25, 0.33, 6.86], [7.58, 10.59, 0.7], [9.19, 8.19, 4.7], [8.85, 5.6, 10.29], [1.16, 2.71, 8.49], [2.84, 0.6, 9.01], [6.7, 1.47, 2.61], [5.71, 7.19, 4.82], [2.74, 6.85, 1.19], [4.45, 5.63, 3.13], [0.92, 2.27, 3.44], [4.33, 0.32, 2.78], [1.42, 5.1, 10.11], [5.23, 2.86, 8.98], [3.18, 8.07, 3.67]], "Si": [[6.9, 6.28, 7.76], [5.23, 8.14, 8.98], [10.39, 7.7, 5.71], [5.18, 1.52, 2.01], [1.34, 2.66, 1.89], [9.18, 5.63, 7.02], [9.65, 6.81, 0.25], [4.72, 7.5, 6.05], [6.49, 4.16, 5.72], [3.53, 4.67, 6.69], [2.09, 3.73, 9.26], [5.92, 6.06, 3.61], [8.09, 4.39, 9.45], [7.88, 0.39, 2.2], [2.72, 0.09, 2.48], [2.63, 9.21, 4.69], [8.71, 0.75, 8.71], [0.34, 8.48, 8.63], [0.83, 4.89, 0.99], [5.77, 2.34, 7.48], [0.32, 10.09, 6.04], [3.29, 8.09, 2.07], [9.0, 2.8, 6.61], [8.42, 9.68, 4.81], [4.33, 6.72, 0.48]], "Sr": [[8.22, 4.29, 2.25], [3.56, 1.95, 4.88], [0.84, 4.57, 4.42], [0.06, 10.04, 0.73]]}}, "density": {"method": "The volume that VASP's r²SCAN+rVV10 gave after the learned potential's quench.", "known_error": "It was 4% from the measured density (root mean square) in 45 oxide glasses and dense films.", "g_per_cm3": 3.1}, "thermal_conductivity": {"method": "Calculated by the harmonic theory of Allen and Feldman, in r²SCAN+rVV10 without spin, by our plane-wave PAW DFT code. That relaxed the cell's atoms again at its volume, to 0.003 eV/Å, and found its force constants by perturbation theory, at 500 eV and Γ. They were interpolated to 4×4×4 wavevectors, with the long-ranged forces of the Born charges. A mode's diffusivity sums its couplings to the others by the heat flux, and we gave that sum's delta function a Gaussian's standard deviation of 1.5 meV, which is four spacings of the lower half of the modes. The modes have Bose–Einstein statistics, and the structure is frozen at every temperature. Anharmonicity, the long free paths of sound waves, any electrons' heat and a film's interfaces are left out.", "known_error": "It usually reads low, and it failed its check on films. For about 55 bulk oxide glasses at room temperature, it gave a median 0.8 of the measured value, and 0.65 to 1.1 for eight in ten. About a quarter of those were measured as diffusivities, which we multiplied by our own heat capacities. For 19 oxide and nitride films the median was 0.8 too, but that range was 0.5 to 1.6, and it predicted the changes between one laboratory's films no better than assuming none. In–Zn and In–Ga–Zn oxides read 0.45 to 0.75, and no oxide of Hf or Zr could be checked. Other temperatures are nearly unchecked, and the cold values can be much lower still, as Si₃N₄'s was at 100 K.", "at_300_k_w_per_m_k": 1.07, "along_x_y_and_z_at_300_k_w_per_m_k": [0.986, 1.17, 1.05], "by_temperature_w_per_m_k": {"100 K": 0.443, "150 K": 0.677, "200 K": 0.848, "250 K": 0.974, "300 K": 1.07, "400 K": 1.19, "500 K": 1.27, "600 K": 1.32}}, "dielectric_response": {"method": "Perturbation theory in r²SCAN+rVV10 by our DFT code, on a shifted 2×2×2 mesh, with the ions' part from the harmonic modes at Γ. One soft mode can dominate that part in a cell.", "known_error": "These weren't themselves checked against measurements. In 356 oxide cells both constants were a median 2% above those of a method in VASP, whose static constant erred by about 25% against measured oxides. That one was 1.6 to 1.8 times too high for five of nine films with much La or Zr, and only 0.4 to 0.6 of the four highest measured constants, those of Nb₂O₅, SrTa₂O₆, LaLuO₃ and a bismuth borate.", "electronic_dielectric_constant": 3.35, "static_dielectric_constant": 9.22, "mean_born_charges_e": {"Al": 2.71, "N": -2.26, "O": -1.94, "Si": 3.13, "Sr": 2.49}}, "run_times": ["r²SCAN+rVV10 relaxation, perturbation theory with a field and Allen–Feldman sums in our DFT code (103 atoms): 423 s on 16 vCPUs (AMD EPYC)."]}